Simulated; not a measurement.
{"formula": "SrCa2P2", "space_group": "P-3m1", "property": "effective masses", "method": {"name": "r²SCAN+rVV10 without spin–orbit coupling or phonons, as the bare bands' conductivity masses, averaged over each edge's carriers at 300 K", "program": "The DFT code and BoltzTraP2 26.3.1", "known_error": "In our tests against HSE06 with spin–orbit coupling, r²SCAN's mean masses were 8% off for the electrons of 12 semiconductors and 13% off for the holes of nine, which were mostly too light."}, "notes": ["A carrier's mass is the harmonic mean over directions.", "The distance to the next band is the least at one k-point, among the states within 0.1 eV of the edge.", "The remaining notes are on the crystal's structure and ground state.", "The gap in r²SCAN+rVV10 is typically 20 to 30% too narrow, by our tests."], "structure": {"cell": {"a": 4.689, "c": 7.435}, "sites": [["Sr", "1a", 0, 0, 0], ["Ca", "2d", "1/3", "2/3", 0.3532], ["P", "2d", "1/3", "2/3", 0.7555]], "relaxed_in": "r²SCAN+rVV10", "starting_structure": "a calculated one from the Alexandria database"}, "values": {"electron_mass_mₑ": 0.81, "electron_masses_by_direction_mₑ": {"in the ab plane": 0.78, "along c": 0.88}, "electron_density_of_states_mass_mₑ": 1.7, "effective_density_of_conduction_states_at_300_K_per_cm3": 5.6e+19, "conduction_bottom_at": "M", "distance_to_the_next_conduction_band_eV": 1.05, "hole_mass_mₑ": 1.2, "hole_masses_by_direction_mₑ": {"in the ab plane": 3.1, "along c": 0.53}, "hole_density_of_states_mass_mₑ": 1.8, "effective_density_of_valence_states_at_300_K_per_cm3": 5.9e+19, "valence_top_at": "Γ", "distance_to_the_next_valence_band_eV": 0.25}, "ground_state": {"method": "r²SCAN+rVV10", "program": "dft", "energy_above_hull_meV_per_atom": 0, "magnetic_order": "none"}, "run_times": {"this_property": ["r²SCAN+rVV10 single point with band energies (5 atoms, 75 k-points, bands at 54 k-points): 8 s on 4 vCPUs (AMD EPYC).", "r²SCAN+rVV10 single point with band energies, 4 runs (5 atoms, 75 k-points): from 5 s (bands at 280 k-points) to 8 s (bands at 320 k-points) on 16 vCPUs (AMD EPYC), summing to 25 s.", "BoltzTraP2, band interpolation and Boltzmann transport (5 atoms, 4 bands, 547 irreducible k-points): 8 s on 4 vCPUs (AMD EPYC).", "Together these used 7.7 vCPU-minutes."]}}